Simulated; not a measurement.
{"material": "amorphous Al₈₄Hf₁₆ oxide", "family": "amorphous high-κ oxides", "design": {"base": "Al", "second": "Hf", "second_percent": 16, "third": null, "third_percent": 0, "fourth": null, "fourth_percent": 0, "nitrogen": 0}, "nominal_atomic_percent": {"Al": 32.56, "Hf": 6.2, "O": 61.24}, "method": "One cell of this glass, which learned potentials quenched from the melt and DFT then relaxed. One cell's values scatter about the glass's. Springs kept the hot anions from pairing. So fast a quench leaves more disorder than a real glass has, and the composition may really crystallise or unmix. VASP then calculated the cells in r²SCAN+rVV10 at one k-point, without spin. A learned potential proposes how the ions follow a strain or a field, and directions in which it slides are pinned. That can leave one cell's modulus a fifth too high. The moduli are Voigt's averages, an upper bound. Neighbours are counted within 1.32 times the cation's usual distance to its three nearest anions, and their means are over the cations. The mean bond length averages each kind of bond's median. The formation energy is from the elements' crystals and molecules, with no correction. The electrons' responses are plain r²SCAN's. The spectrum is of independent electrons on a finer mesh, with the empty bands raised by HSE06's shift. Tauc's line is fitted where α is 30,000 to 200,000 per cm, and no gap is given where it ends well below the cells' lowest transitions. The index is at 633 nm, from ε∞ in a finite field, with that spectrum's dispersion.", "check_against_measurements": {"summary": "Against measurements on dense films and bulk glasses of oxides and oxynitrides, this method's mean error, and its root-mean-square error in a change, were: density 1% low and 5% (45 cases); Young's modulus 18% low and 21% (29 cases); index 1% high and 3% (34 cases); dielectric constant κ 3% low and 37% (76 cases); Tauc gap 13% low and 23% (31 cases, and 1 with no value). Over amorphous materials of all sorts, they were 1% high and 2% for 50 bond lengths, and 1% high and 13% for 53 coordination numbers. No formation energy or thermal conductivity was compared.", "properties": {"density": {"bar": "met", "least_change_taken_as_resolved": "12%"}, "Young's modulus": {"bar": "missed, with an error in a change of 21% (23% among films), against a bar of 11% and 64% for predicting no change", "least_change_taken_as_resolved": "26%"}, "refractive index": {"bar": "missed, with an error in a change of 4.1% among films, against a bar of 3.5% and 19% for predicting no change", "least_change_taken_as_resolved": "7%"}, "dielectric constant κ": {"bar": "missed, with an error in a change of 37% (45% among films), against a bar of 15% and 90% for predicting no change", "least_change_taken_as_resolved": "57%"}, "Tauc gap": {"bar": "missed, with an error in a change of 23%, against a bar of 9% and 39% for predicting no change", "least_change_taken_as_resolved": "26%"}, "mean bond length": {"bar": "missed, with an error in a change of 2.7% among films, against a bar of 2% and 22% for predicting no change", "least_change_taken_as_resolved": "4%"}, "mean coordination number": {"bar": "missed, with an error in a change of 13% (15% among films), against a bar of 10% and 69% for predicting no change", "least_change_taken_as_resolved": "17%"}}}, "atoms_in_the_cell": {"Al": 32, "Hf": 6, "O": 60}, "density_g_per_cm3": 4.336, "youngs_modulus_gpa": 145.997, "mean_coordination": 4.789, "mean_bond_length_angstrom": 1.862, "formation_energy_ev_per_atom": -3.292, "static_dielectric_constant": 9.418, "refractive_index": 1.74, "tauc_gap_ev": 5.966, "bulk_modulus_gpa": 110.16, "shear_modulus_gpa": 57.069, "electronic_dielectric_constant": 2.974, "hse06_gap_between_levels_at_gamma_ev": 5.43, "failures": [], "structure_from_the_learned_potential": {"cubic_cell_side_angstrom": 10.355, "positions_angstrom": {"Al": [[7.517, 1.47, 5.332], [2.105, 1.777, 6.982], [7.661, 1.262, 2.736], [0.929, 2.864, 2.952], [6.514, 6.489, 7.576], [1.199, 2.296, 9.889], [5.254, 10.048, 1.308], [7.017, 1.221, 7.968], [3.382, 3.932, 9.333], [5.245, 7.517, 1.195], [4.444, 0.9, 5.91], [0.942, 0.034, 4.631], [6.317, 7.203, 4.81], [8.643, 9.166, 3.364], [5.919, 5.017, 2.259], [7.861, 4.318, 4.613], [1.425, 9.692, 0.243], [8.678, 3.936, 1.516], [9.359, 8.735, 8.666], [0.752, 4.382, 5.718], [6.598, 9.094, 9.147], [1.978, 9.233, 7.425], [3.999, 9.088, 3.946], [8.07, 6.58, 2.774], [7.852, 6.22, 10.128], [3.815, 0.457, 9.025], [2.527, 6.854, 0.291], [4.125, 7.077, 8.474], [6.157, 3.786, 9.639], [0.644, 6.392, 7.944], [0.61, 5.078, 0.501], [3.226, 6.61, 5.786]], "Hf": [[4.359, 2.29, 1.837], [3.048, 4.949, 3.18], [9.173, 3.369, 7.597], [1.079, 7.82, 3.035], [4.927, 3.974, 6.345], [9.169, 0.76, 0.19]], "O": [[4.554, 3.386, 0.24], [2.299, 6.725, 4.143], [6.853, 4.088, 6.125], [8.457, 2.181, 1.426], [2.583, 2.962, 2.316], [2.635, 1.966, 8.783], [10.134, 9.354, 10.08], [9.171, 5.283, 0.392], [1.021, 6.531, 9.694], [7.521, 2.635, 3.998], [0.508, 1.474, 3.832], [3.414, 5.684, 9.35], [4.807, 3.557, 8.277], [9.525, 7.5, 2.446], [4.897, 3.77, 3.04], [2.249, 9.351, 3.944], [4.618, 7.752, 4.964], [4.807, 5.94, 7.087], [9.966, 2.164, 9.168], [3.568, 0.11, 7.212], [7.331, 6.98, 6.177], [6.733, 5.408, 9.017], [4.02, 7.771, 10.228], [4.483, 6.048, 1.965], [7.828, 0.19, 4.216], [1.886, 8.4, 1.29], [2.956, 7.756, 7.236], [8.092, 10.164, 8.778], [3.925, 0.588, 0.543], [8.535, 10.161, 1.873], [6.914, 6.584, 1.322], [6.847, 4.09, 1.014], [5.681, 7.939, 8.227], [1.574, 5.742, 6.544], [1.71, 3.937, 9.972], [5.661, 0.328, 8.856], [0.916, 0.987, 0.694], [7.346, 8.0, 3.62], [4.512, 0.336, 4.318], [0.129, 3.621, 1.574], [6.266, 8.925, 0.479], [6.577, 5.646, 3.862], [4.672, 8.77, 2.362], [8.45, 1.579, 6.789], [2.331, 9.702, 9.123], [9.35, 4.196, 5.62], [7.371, 2.702, 8.885], [0.322, 8.202, 7.627], [1.331, 4.175, 4.094], [10.194, 9.083, 4.215], [9.681, 5.215, 8.07], [6.009, 1.073, 2.054], [6.053, 1.391, 6.388], [3.805, 5.04, 5.05], [3.498, 2.417, 6.037], [0.85, 3.026, 6.9], [1.266, 0.239, 6.391], [8.067, 7.654, 9.116], [1.782, 5.88, 1.679], [8.644, 4.894, 3.031]]}}, "structure_relaxed_by_dft": {"cubic_cell_side_angstrom": 10.349, "positions_angstrom": {"Al": [[7.518, 1.459, 5.33], [2.104, 1.781, 6.981], [7.673, 1.252, 2.733], [0.925, 2.855, 2.942], [6.508, 6.479, 7.57], [1.198, 2.303, 9.885], [5.26, 10.041, 1.306], [7.009, 1.221, 7.962], [3.388, 3.932, 9.341], [5.238, 7.514, 1.191], [4.439, 0.901, 5.901], [0.93, 0.028, 4.634], [6.303, 7.193, 4.802], [8.642, 9.144, 3.357], [5.914, 5.011, 2.25], [7.858, 4.311, 4.606], [1.429, 9.692, 0.25], [8.675, 3.935, 1.508], [9.361, 8.738, 8.662], [0.751, 4.377, 5.714], [6.604, 9.086, 9.141], [1.983, 9.23, 7.421], [3.994, 9.087, 3.937], [8.053, 6.579, 2.767], [7.852, 6.222, 10.118], [3.81, 0.457, 9.021], [2.533, 6.852, 0.3], [4.122, 7.078, 8.469], [6.148, 3.783, 9.642], [0.646, 6.39, 7.942], [0.611, 5.08, 0.496], [3.222, 6.596, 5.787]], "Hf": [[4.359, 2.273, 1.855], [3.045, 4.938, 3.18], [9.146, 3.376, 7.589], [1.075, 7.812, 3.044], [4.93, 3.972, 6.342], [9.164, 0.769, 0.18]], "O": [[4.556, 3.38, 0.255], [2.291, 6.711, 4.149], [6.865, 4.071, 6.135], [8.443, 2.184, 1.416], [2.581, 2.95, 2.32], [2.634, 1.966, 8.778], [10.132, 9.356, 10.073], [9.169, 5.287, 0.39], [1.035, 6.53, 9.687], [7.52, 2.626, 3.996], [0.497, 1.456, 3.807], [3.432, 5.682, 9.356], [4.807, 3.559, 8.275], [9.507, 7.504, 2.456], [4.895, 3.768, 3.036], [2.24, 9.339, 3.947], [4.611, 7.752, 4.957], [4.802, 5.933, 7.083], [9.955, 2.187, 9.17], [3.566, 0.116, 7.204], [7.322, 6.97, 6.168], [6.728, 5.409, 9.013], [4.016, 7.779, 10.217], [4.475, 6.046, 1.957], [7.83, 0.179, 4.215], [1.882, 8.397, 1.297], [2.957, 7.752, 7.226], [8.09, 10.165, 8.767], [3.923, 0.588, 0.544], [8.554, 10.159, 1.876], [6.9, 6.577, 1.313], [6.845, 4.091, 1.008], [5.682, 7.931, 8.223], [1.579, 5.727, 6.548], [1.715, 3.94, 9.967], [5.654, 0.329, 8.854], [0.913, 0.993, 0.692], [7.322, 7.997, 3.611], [4.49, 0.355, 4.297], [0.131, 3.621, 1.568], [6.268, 8.917, 0.479], [6.568, 5.638, 3.86], [4.665, 8.766, 2.357], [8.447, 1.579, 6.79], [2.326, 9.698, 9.118], [9.345, 4.206, 5.609], [7.358, 2.7, 8.884], [0.328, 8.2, 7.622], [1.325, 4.163, 4.09], [10.182, 9.068, 4.229], [9.67, 5.221, 8.063], [6.022, 1.069, 2.053], [6.052, 1.374, 6.381], [3.805, 5.033, 5.047], [3.5, 2.422, 6.034], [0.843, 3.019, 6.89], [1.266, 0.242, 6.389], [8.064, 7.662, 9.116], [1.78, 5.876, 1.682], [8.628, 4.892, 3.022]]}}, "run_times": ["melt and quench on the learned potential PET-MAD-S 1.6, 6 runs (98 atoms): 6,262 to 6,915 s each on 4 vCPUs (AMD EPYC).", "r²SCAN+rVV10 relaxation in VASP, 6 runs (98 atoms): 182 to 388 s each on 16 vCPUs (AMD EPYC, Intel Xeon).", "r²SCAN response to a field in VASP, 4 runs (98 atoms): 482 to 893 s each on 16 vCPUs (AMD EPYC).", "r²SCAN+rVV10 force constants in VASP, 4 runs (98 atoms): 388 to 671 s each on 16 vCPUs (AMD EPYC, Intel Xeon).", "r²SCAN+rVV10 elastic constants in VASP, 6 runs (98 atoms): 420 to 745 s each on 16 vCPUs (AMD EPYC, Intel Xeon).", "HSE06 levels in VASP, 4 runs (98 atoms): 98 to 168 s each on 16 vCPUs (AMD EPYC, Intel Xeon).", "r²SCAN optical spectrum in VASP, 4 runs (98 atoms): 250 to 460 s each on 16 vCPUs (AMD EPYC)."]}